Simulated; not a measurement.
{"formula": "CdP4", "space_group": "P2_1/c", "property": "point defect", "of": {"defect": "S on P's site", "site": ["P", "4e", 0.2623, 0.2104, 0.7519]}, "method": {"name": "r²SCAN supercell at one k-point, searched from several starting structures in PBEsol, corrected for its size, and set against HSE06's band edges", "program": "VASP 6.6.1, with our DFT code for the band edges and the permittivity, and pydefect 0.10.1 for the correction"}, "notes": ["Only the nearest neighbours are listed, so longer bonds may be left out."], "caution": "Some of these results are doubtful; see the notes after them.", "values": {"host_band_gap_eV": 1.03, "stable_charges": [1, -1], "further_charges_may_be_stable": true, "transition_levels": [{"charges": "+1/-1", "above_valence_band_eV": 0.65, "below_conduction_band_eV": 0.38}], "formation_energy_with_fermi_level_at_valence_band_top_eV": {"+1": 0.76, "-1": 2.06}, "formation_energy_with_fermi_level_in_mid_gap_eV": 1.28, "growth_for_these_energies": {"favours_the_defect": "most", "chemical_potentials_from_elements_at_0_K_eV": {"S": -0.91, "P": 0.0}, "in_equilibrium_with": ["elemental P", "solid CdS from the Materials Project"]}}, "structure": {"cell": {"a": 5.289, "b": 5.176, "c": 7.66, "beta": 99.41}, "sites": [["Cd", "2a", 0, 0, 0], ["P", "4e", 0.2623, 0.2104, 0.7519], ["P", "4e", 0.3995, 0.602, 0.1003]], "relaxed_in": "r²SCAN", "starting_structure": "a measured one from the Crystallography Open Database"}, "ground_state": {"method": "r²SCAN", "program": "our DFT code", "energy_above_hull_meV_per_atom": 0, "magnetic_order": "none"}, "repeats": [{"of": "the study of a defect", "report": ["With r²SCAN, our DFT code recomputed the charge states that are stable or nearly so, on VASP's structures, with its own PAW files and elemental energies. The conditions of growth, the permittivity and HSE06's shift of the band edges weren't recomputed. Our DFT code's orbitals weren't examined, so VASP's runs decide which states count, and which of them move with a band edge. VASP's values are in brackets. Counting from the valence-band top, it has (+1/−1) unsettled at 0.65 eV (unsettled at 0.65 eV). The defect's formation energy in mid-gap is 1.25 eV (1.28 eV).", "The repeat doesn't remove any doubt that the notes give."], "run_times": {"this_calculation": ["Our DFT code, r²SCAN single point, 3 runs (50 atoms, 1 k-point): from 16 s to 17 s (charged cell) on 4 vCPUs (AMD EPYC), summing to 50 s.", "pydefect, finite-size charge corrections, 2 runs: 2 to 3 s each on 4 vCPUs (AMD EPYC).", "Our DFT code, r²SCAN single point with band energies (10 atoms, 90 k-points, bands at 26 k-points): 13 s on 4 vCPUs (AMD EPYC).", "Together these used 4.5 vCPU-minutes."]}}], "notes_on_the_results": {"notes": ["Charges from +1 to −1 were calculated, in a supercell of 50 atoms whose images lie 10.0 Å apart. There, at one mean-value k-point, away from Γ, VASP relaxed 13 defect structures with PBEsol, and then, with r²SCAN, the best at each charge that the defect held. A relaxation stops, often at its first step in the second functional, once it is predicted to gain under 4 meV more in the first or 8 meV in the second, and that gain is counted. One that runs out of steps may have up to 50 meV left. The size correction (after Kumagai and Oba) uses a static permittivity of 16 to 26 by axis. Of two sites it is on the one that is lowest at a charge of +1, by 0.71 eV in PBEsol. Its other charges were started only there, and on another site its levels may differ.", "Aligned by the mean electrostatic potential, HSE06's valence-band top lies 0.24 eV below r²SCAN's, and its conduction-band bottom 0.17 eV above r²SCAN's, whose gap is 0.62 eV with the supercell's settings. Unless it is said below, a deep level stays put while those edges move, so its depth changes by that edge's shift.", "The level (+1/−1) is where those two charges cross, but the charge 0 may be stable between them, since not every starting structure settled in the search for a distortion that traps its electron. The charge of −1 may not be stable at all, since the state at a charge of 0 may lie lower.", "At a charge of +1, it has 2 P at 2.13 to 2.17 Å and 1 Cd at 2.84 Å, where P had 2 P at 2.18 Å and 1 Cd at 2.65 Å. At a charge of −1, it has 1 P at 2.10 Å and 1 Cd at 2.59 Å, where P had 2 P at 2.18 Å and 1 Cd at 2.65 Å (of which 1 P is now 3.13 Å away), and lies 1.0 Å off the site.", "Not every starting structure settled in the search for a distortion that traps an electron at a charge of +1, so a lower state at a charge of 0 may have been missed.", "These further numbers aren't settled. A state at a charge of 0 isn't counted, since a carrier might trap itself more deeply. If it is counted, then by r²SCAN's own states, at +1, 0 and −1, the metastable (+1/0) lies 0.33 eV below the conduction-band bottom.", "The remaining notes are on the crystal's structure and ground state.", "At its size, the gap in r²SCAN is typically 20 to 40% too narrow, by our tests, and can be under half the real one."], "on_the_method": {"known_error": "Twenty donors' levels were 0.15 eV from measured ones on average, but the seven deeper than 0.1 eV were 0.4 off and the worst 1.4; formation energies were 0.5 eV off for Schottky and Frenkel pairs, nearly all in halides, and a like calculation of neutral oxygen vacancies was 0.8 eV off."}}, "run_times": {"this_property": ["Our DFT code, r²SCAN single point (10 atoms, 48 k-points): 8 s on 4 vCPUs (AMD EPYC).", "Our DFT code, HSE06 single point with band energies (10 atoms, 72 k-points, bands at 5 k-points): 91 s on 16 vCPUs (AMD EPYC).", "Our DFT code, r²SCAN single point with band energies (10 atoms, 90 k-points, bands at 4 k-points): 10 s on 4 vCPUs (AMD EPYC).", "Our DFT code, r²SCAN DFPT Γ-point phonons, permittivity and Born charges with their ground state (10 atoms, 120 k-points, 486-point k-mesh for the density and further k-points of its own for the field's response): 78 s on 16 vCPUs (AMD EPYC).", "Our DFT code, r²SCAN DFPT Γ-point phonons with their ground state (10 atoms, 420 k-points): 64 s on 16 vCPUs (AMD EPYC).", "pydefect, finite-size charge corrections, 12 runs: 2 s each on 4 vCPUs, summing to 24 s.", "Its runs, timed or not, include those on the perfect crystal, and any on an element, but not those behind its hull of competing phases."]}}